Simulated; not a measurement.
{"formula": "TiMnPt6", "space_group": "P4/mmm", "property": "magnetocrystalline anisotropy and orbital moments", "method": {"name": "r²SCAN with spin–orbit coupling, in the projected form, by second variation, summed by tetrahedra", "program": "dft", "known_error": "On 20 ferromagnetic metals in our tests, given their measured structures and orders, it had the measured easy direction for 16 and the anisotropy constant within a factor of two for 10, but another order can reverse its sign. r²SCAN has no unique form for spins that can tilt. On 60 random magnets with small cells, in the DFT code but with smearing, older PAW data and coarser k-meshes, the spin–orbit part in its multicollinear form, which we trust less, differed from the projected form's by a median of 21%, and had the other sign for 6. In the projected form, second variation came within 10% of self-consistent runs for 56 of the 58 of those that had both."}, "notes": ["With so heavy an element, second variation can be a third off a self-consistent result.", "The anisotropy is for 0 K, and includes the dipolar energy. We haven't tested the orbital moments against measurements.", "An element's sites are numbered as they come in the structure.", "The remaining notes are on the crystal's structure and ground state.", "r²SCAN can give a metal moments that are too large, or that the real one lacks, and can choose the wrong order."], "values": {"anisotropy_constant_MJ_per_m3": -2.11, "anisotropy_energy_meV_per_magnetic_atom": -1.6, "easy_plane_at_right_angles_to": "c", "direction_is_clear_of_the_k_point_error": true, "field_that_turns_it_out_of_the_plane_T": 11, "spin_magnetisation_T": 0.47, "orbital_moments_μB": {"spins along c": {"Ti": -0.007, "Mn": 0.025, "Pt1": 0.014, "Pt2": 0.009, "Pt3": 0.018}, "spins along a": {"Ti": 0.0, "Mn": 0.026, "Pt1": 0.017, "Pt2": 0.002, "Pt3": 0.017}}}, "structure": {"cell": {"a": 3.92, "c": 7.815}, "sites": [["Ti", "1a", 0, 0, 0], ["Mn", "1b", 0, 0, 0.5], ["Pt", "1c", 0.5, 0.5, 0], ["Pt", "1d", 0.5, 0.5, 0.5], ["Pt", "4i", 0, 0.5, 0.2459]], "relaxed_in": "r²SCAN", "starting_structure": "a calculated one from the Alexandria database"}, "ground_state": {"method": "r²SCAN", "program": "dft", "energy_above_hull_meV_per_atom": 0, "magnetic_order": "ferromagnetic"}, "notes_on_the_results": {"notes": ["Spin–orbit coupling is added to the collinear state by second variation. In r²SCAN the spin moments within atomic spheres are Mn 4.17, Pt1 0.08, Pt2 0.16, Pt3 0.12 μB.", "The spins lie in the plane at right angles to c. Along c they cost 1.58 meV per magnetic atom more, so K = −2.11 MJ/m³, to within about 0.07 from the k-points and how they are summed.", "In meV per magnetic atom, the energy along a less that along c is made of −1.41 from spin–orbit coupling in second variation with smearing, −0.11 from removing the smearing and −0.06 from the dipolar fields between the atoms (without a sample's shape). Half the change in each element's spin–orbit energy is Ti −0.01, Mn +0.11, Pt −1.58. That splits what two elements cause together equally between them, and would add up to the first part if second order were exact.", "Orbital moments are means over a site's atoms, projected on orthogonalised (Löwdin) atomic orbitals, in second variation, and positive where parallel to the atom's spin.", "As a magnet it has no easy axis, and so no magnetic hardness.", "The dipolar part is summed over the spin density of the run without spin–orbit coupling. It leaves out each atom's field on itself, taking an atom to be all the points that lie nearest to it.", "In its projected form, r²SCAN sees the spin density only along the direction that is being tested, so a tilt of the spins away from that direction has no exchange field.", "The finest k-mesh has 11,664 points. The directions' energies are summed on it by tetrahedra, which have no smearing but converge more slowly with the k-mesh. The density, the spin and orbital moments and the elements' shares have a Gaussian smearing of 0.1 eV. The PAW data and the cutoff, of 627 eV, are the defaults of the DFT code."]}, "run_times": {"this_property": ["r²SCAN single point (8 atoms, 432 k-points, spin-polarised): 55 s on 4 vCPUs (Intel Xeon).", "NumPy and SciPy, dipolar sum over the spin density: 8 s on 4 vCPUs (Intel Xeon).", "r²SCAN single point with force-theorem magnetic anisotropy, continued from the converged state, 2 runs (8 atoms, 432 k-points, spin-polarised): 7.0 min (3,456-point k-mesh for the non-self-consistent bands) and 20 min (11,664-point k-mesh for the non-self-consistent bands) on 4 vCPUs (Intel Xeon).", "Together these used 1.9 vCPU-hours."]}}